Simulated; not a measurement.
{"formula": "CeIr3Si2", "space_group": "Imma", "property": "a calculation that gave no result", "of": {"calculation": "a metal's optical spectrum", "settings": {"wavelength": 633, "thickness": 10, "windows": true}}, "method": {"name": "a metal's optical spectrum, for the crystal as relaxed in r²SCAN", "program": "dft"}, "notes": ["The remaining notes are on the crystal's structure and ground state.", "r²SCAN leaves the 4f electron of trivalent Ce at the Fermi level, which can make an insulator a metal. A partly filled 4f shell has several states in r²SCAN, and a calculation can end in one that is up to 0.1 eV per atom above the lowest.", "r²SCAN can give a metal moments that are too large, or that the real one lacks, and can choose the wrong order."], "caution": "The crystal's structure or ground state is in some doubt; see the notes after the results.", "structure": {"cell": {"a": 7.176, "b": 9.754, "c": 5.615}, "sites": [["Ce", "4e", 0, 0.25, 0.7186], ["Ir", "4c", 0.25, 0.25, 0.25], ["Ir", "8f", 0.2813, 0, 0], ["Si", "8h", 0, 0.079, 0.2]], "relaxed_in": "r²SCAN", "starting_structure": "a measured one from the Crystallography Open Database"}, "ground_state": {"method": "r²SCAN", "program": "dft", "energy_above_hull_meV_per_atom": 27, "magnetic_order": "ferromagnetic", "kind_of_order_is_decided_in_this_method": false}, "notes_on_the_results": {"notes": ["The electrons settled in another state when the spectrum was calculated.", "The remaining notes are on the crystal's structure and ground state.", "Learned potentials relaxed some other structures of this formula and put them higher, and DFT didn't calculate them, so one may still be lower.", "The magnetic order is undecided, since the lowest states are too close to rank with confidence."]}, "run_times": {"this_calculation": ["r²SCAN single point with independent-particle optics (12 atoms, 480 k-points, 113 empty bands, spin-polarised): 1.7 h on 16 vCPUs (AMD EPYC)."]}}